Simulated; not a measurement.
{"formula": "Ba3Cu2Ag4", "space_group": "C2/m", "property": "plasma frequency and Fermi velocity", "method": {"name": "r²SCAN", "program": "The DFT code and BoltzTraP2 26.3.1", "known_error": "In our tests on 28 metals, its plasma frequencies missed the measured ones by 13% in the median and were mostly too high, most of all in the magnets Fe and FeSn, at 1.7 and 2.6 times the measured."}, "notes": ["BoltzTraP2 interpolated the bands from 1691 irreducible k-points. The sums over the Fermi surface are at 300 K, without spin–orbit coupling. The plasma frequency is Drude's, unscreened. All electrons are taken to have one mean free path λ, which isn't calculated. Correlations that make electrons heavier are left out."], "values": {"plasma_frequency_eV": 3.78, "rms_fermi_velocity_1e5_m_per_s": 6.58, "resistivity_times_mean_free_path_1e-16_ohm_m2": 23.6, "lowest_plasma_frequency_eV": 3.07, "highest_plasma_frequency_eV": 4.12, "resistivity_times_mean_free_path_along_best_axis_1e-16_ohm_m2": 20.4, "resistivity_times_mean_free_path_along_worst_axis_1e-16_ohm_m2": 33.0}, "structure": {"cell": {"a": 12.029, "b": 4.682, "c": 9.261, "beta": 103.94}, "sites": [["Ba", "2a", 0, 0, 0], ["Ba", "4i", 0.3328, 0, 0.3364], ["Cu", "4i", 0.3913, 0, 0.7207], ["Ag", "4i", 0.0576, 0, 0.3819], ["Ag", "4i", 0.282, 0, 0.9351]], "relaxed_in": "r²SCAN", "starting_structure": "a calculated one from the Alexandria database"}, "ground_state": {"method": "r²SCAN", "program": "dft", "energy_above_hull_meV_per_atom": 36, "magnetic_order": "none"}, "notes_on_the_results": {"notes": ["The plasma frequency is 4.12 eV along b, 4.06 at 12° from [10−1] and 3.07 at 3° from [101], with a root mean square of 3.78. On their own k-mesh, these sums have 0.35 states per eV and atom at the Fermi level.", "The resistivity times λ is 20.4 × 10⁻¹⁶ Ω m² along b, 20.9 at 10° from [10−1] and 33.0 at 5° from [101], with a harmonic mean of 23.6."]}, "run_times": {"this_property": ["r²SCAN single point with band energies, 8 runs (9 atoms, 200 k-points): from 14 s (bands at 86 k-points) to 35 s (bands at 845 k-points) on 16 vCPUs (AMD EPYC), summing to 3.7 min.", "BoltzTraP2, band interpolation and Boltzmann transport, 4 runs (9 atoms, 6 bands): from 4 s (86 irreducible k-points) to 16 s (1,691 irreducible k-points) on 4 vCPUs (AMD EPYC), summing to 31 s.", "Together these used 61 vCPU-minutes."]}}